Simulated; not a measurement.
{"formula": "CaVO3", "space_group": "P-1", "property": "effective masses", "method": {"name": "r²SCAN+U without spin–orbit coupling or phonons, as the bare bands' conductivity masses, averaged over each edge's carriers at 300 K", "program": "The DFT code and BoltzTraP2 26.3.1"}, "notes": ["A carrier's mass is the harmonic mean over directions.", "The distance to the next band is the least at one k-point, among the states within 0.1 eV of the edge.", "The moments are held in their order, which a real crystal may have lost at 300 K. Another order, even of nearly the same energy, can halve or double a heavy mass.", "These masses can depend strongly on the U, and with the same U two codes differed by a quarter in one of our tests. Real carriers in such a crystal may hop as small polarons, which are left out.", "The remaining notes are on the crystal's structure and ground state.", "r²SCAN+U can choose the wrong magnetic order, or give one to a crystal that really has none.", "A U can give moments to a compound with one d electron that really has none, as it does the metal SrVO₃, and VO₂, whose ions really pair."], "caution": "Some of these results are doubtful; see the notes after them.", "values": {"electron_mass_mₑ": 0.74, "electron_masses_by_direction_mₑ": {"at 6° from a": 0.48, "at 6° from b": 0.54, "normal to the ab plane": 10}, "electron_density_of_states_mass_mₑ": 1.1, "effective_density_of_conduction_states_at_300_K_per_cm3": 3.1e+19, "distance_to_the_next_conduction_band_of_its_spin_eV": 0.71, "hole_mass_mₑ": 4.5, "hole_masses_by_direction_mₑ": {"at 44° from b": 3.8, "at 45° from a": 4.5, "at 11° from the normal to the ab plane": 5.5}, "hole_density_of_states_mass_mₑ": 18, "effective_density_of_valence_states_at_300_K_per_cm3": 1.8e+21, "distance_to_the_next_valence_band_of_its_spin_eV": 0.0}, "structure": {"cell": {"a": 5.226, "b": 5.306, "c": 5.38, "alpha": 119.33, "beta": 119.14, "gamma": 90.13}, "sites": [["Ca", "2i", 0.2472, 0.7602, 0.5033], ["V", "1a", 0, 0, 0], ["V", "1e", 0.5, 0.5, 0], ["O", "2i", 0.2311, 0.2106, 0.4999], ["O", "2i", 0.2317, 0.3303, 0.048], ["O", "2i", 0.2857, 0.7992, 0.9842]], "relaxed_in": "r²SCAN+U (U = 1 eV on V)", "starting_structure": "a calculated one from the Alexandria database"}, "ground_state": {"method": "r²SCAN+U", "program": "dft", "energy_above_hull_meV_per_atom": 11, "magnetic_order": "antiferromagnetic"}, "notes_on_the_results": {"notes": ["The gap of these bands, 0.21 eV, is well under HSE06's, 1.60, but HSE06 can overstate the gaps of such compounds, so either may be the nearer.", "The real crystal may be a metal, without these band edges.", "The magnetic cell is twice as large as the crystal's primitive cell. That folds the bands, so the next band can be the same one, brought from another wavevector.", "The remaining notes are on the crystal's structure and ground state.", "The crystal lies 11 meV per atom above another structure of this formula, one from the Materials Project in space group P2_1/c."], "on_the_method": {"known_error": "We have no test on magnets or on bands as narrow as its holes', whose masses depend strongly on the functional and the U, and whose real carriers often hop as small polarons."}}, "run_times": {"this_property": ["r²SCAN+U single point with band energies, 6 runs (20 atoms, 500 k-points, spin-polarised): from 37 s (bands at 1 k-point) to 70 s (bands at 320 k-points) on 16 vCPUs (AMD EPYC), summing to 5.3 min.", "BoltzTraP2, band interpolation and Boltzmann transport (20 atoms, 6 bands, 649 irreducible k-points): 8 s on 4 vCPUs (Intel Xeon).", "Together these used 86 vCPU-minutes."]}}